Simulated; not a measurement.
{"material": "amorphous SiO₂/largely crystalline HfO₂ with an oxide layer of Ba, at 10.9×10¹⁴ cations/cm²", "family": "thinner and thicker dipole layers between amorphous silica and largely crystalline hafnia", "design": {"dopant": "Ba", "codopant": null, "share": 50, "cations": 12}, "added_cations_1e14_per_cm2": {"Ba": 10.88}, "method": "Learned potentials made this structure. NEP89 quenched the two films, and PET-MAD relaxed them, and then, with every mass set to 25 u, melted the middle of the stack at 5000 K, held it at 3200 K for 4.5 ps, cooled it to 1400 K in 9 ps and then to 100 K, and relaxed it. r²SCAN at 500 eV (PAW, Γ point, dipole correction) then relaxed it for up to 12 steps, towards 0.12 eV/Å. Atoms tagged 0 stayed where the potentials put them, and those tagged 2 moved as one body. The undoped stacks' and crystalline oxides' values were calculated beforehand in the DFT code, with the same PAW files. A threshold shift is the vacuum step of a blank, which is the same stack with a layer of HfO₂, less this stack's. The blank's layer has as many cations as this one. What HSE06 adds to the blank is taken from a blank with eight. No cell was tested for whether bonds still join the silica to the hafnia.", "check_against_measurements": "At this dose the method failed its check. With La, Al and Y, mean shifts from the blank were 0.37 V off, where predicting no shift gives 0.29, though the three came out in the measured order. From the stack with no layer, which wasn't the check's zero, they were 0.20 V off. The measured values were interpolated or scaled from other doses, and the other elements and quantities are unchecked at this one. No measured shift was compared for Ba.", "limits": "There is no silicon channel, gate metal or fixed charge, and the layer was put at the interface by hand. The potentials have no explicit long-range electrostatics. PET-MAD's energies favour large dipoles more than r²SCAN's do, so it probably exaggerates differences between layers. The slab's free faces can set its gap. The melt's height is fixed by an assumed volume for each oxide, which the added thickness mostly repeats.", "note": "This is one small glass. Its step scatters from glass to glass by 0.6 to 1.2 V, depending on the layer, so only the mean of many is a prediction. A state's shares are as the DFT code divides it among the atoms, and another division would give other shares.", "zero_of_the_shifts": "The blank only adds HfO₂ to HfO₂, which should shift nothing, yet its vacuum step lies 0.41 ± 0.05 V from that of the stack with no layer, for an unknown cause. So the zero of these shifts is unsure by about that much, and those from the blank were mostly more negative than the measured ones.", "threshold_shift_of_all_cells_V": {"mean": -1.905, "standard_error": 0.092, "cells": 128, "mean_from_the_stack_with_no_layer": -1.495}, "r2SCAN": {"vacuum_step_hafnia_less_silica_eV": -0.584, "slab_gap_eV": 2.968, "highest_filled_state_shares": {"Si": 0.0, "O": 0.9, "Hf": 0.04, "Ba": 0.06}, "lowest_empty_state_shares": {"Si": 0.03, "O": 0.49, "Hf": 0.0, "Ba": 0.48}, "threshold_shift_V": -1.667, "largest_force_left_eV_per_angstrom": 0.14, "dopants": {"Ba": {"effective_coordination_number": 5.15, "oxygen_bond_angstrom": 2.683, "share_of_its_oxygens_on_Si": 0.51, "share_of_its_oxygens_on_Hf": 0.49}}, "Si_O_Si_bridges": 44, "oxygens_on_one_Si": 10, "O_O_bonds": 0}, "structure_from_the_learned_potentials": {"cell_angstrom": [10.5, 10.5, 31.0], "elements": "Si O O O O Si Si O O O Si O Si O O Si Si O Si Si O O O O O O O Si O O Si O O O O O O O Si O Si Si O O Si O Si O O O O Si O O O O Si O O O Si O O Si O O Si O O Si Si Si O Hf Hf O O O O O O O O Hf O Hf O O O O O Hf O Hf O Hf O O O O O Hf Hf O O Hf Hf O O O O O Hf Hf O O O O Hf Hf O O O O Hf Hf O O O O Hf Hf O O Hf Hf O Hf Hf O O O Hf O O O Ba Ba O O Ba Ba O Ba O O O Ba O Ba Ba Ba O O Ba O Ba Ba", "tags": "000001011011011100101010101100101100001101100101011011011110000110100100221222121111112221212121122121112212111222111122122112111222222112212211111111111111111111111111", "positions_angstrom": [[2.89, 8.423, 5.61], [7.888, 6.806, 5.958], [8.286, 2.009, 6.937], [9.665, 8.575, 5.462], [4.387, 8.602, 5.035], [8.58, 2.787, 11.76], [6.776, 9.222, 8.492], [3.396, 1.875, 9.786], [7.462, 5.482, 10.186], [8.072, 8.752, 7.628], [9.307, 8.772, 11.004], [0.827, 2.59, 10.376], [1.938, 3.24, 6.677], [6.37, 10.332, 9.526], [8.377, 10.364, 16.079], [6.83, 4.037, 9.749], [1.843, 8.073, 8.151], [3.144, 2.26, 6.198], [4.31, 4.421, 11.518], [1.388, 6.0, 6.152], [2.079, 8.217, 9.729], [4.971, 0.527, 5.445], [8.042, 8.761, 12.002], [1.742, 9.541, 5.253], [5.569, 1.517, 10.836], [8.966, 5.626, 8.147], [4.667, 3.182, 12.627], [5.574, 5.171, 16.572], [0.643, 9.047, 7.61], [0.4, 2.81, 6.373], [10.456, 1.039, 10.103], [2.182, 4.626, 5.914], [3.942, 10.013, 9.911], [7.914, 2.998, 10.308], [7.006, 9.18, 5.2], [5.868, 2.868, 5.889], [1.496, 6.551, 7.684], [10.315, 5.756, 5.855], [2.486, 9.615, 10.515], [6.817, 7.693, 9.263], [8.16, 8.385, 6.034], [5.678, 1.854, 12.382], [5.3, 0.644, 13.344], [10.125, 0.452, 5.982], [8.85, 5.644, 6.523], [1.349, 0.203, 10.487], [0.329, 9.528, 6.072], [2.719, 9.13, 12.068], [4.987, 1.571, 7.949], [9.545, 1.501, 11.542], [9.321, 7.372, 10.076], [9.874, 1.693, 6.954], [9.502, 10.062, 10.081], [1.633, 7.121, 13.503], [2.157, 7.042, 5.175], [0.133, 8.472, 11.93], [1.383, 8.617, 13.006], [4.602, 5.844, 12.156], [2.806, 4.207, 10.826], [5.635, 9.435, 7.365], [4.702, 1.822, 6.356], [6.578, 3.609, 8.251], [3.113, 8.473, 7.227], [8.127, 6.627, 9.262], [9.181, 4.088, 12.457], [1.97, 3.516, 8.262], [2.268, 2.977, 9.768], [10.328, 1.296, 8.439], [8.047, 4.34, 6.059], [4.798, 0.951, 9.493], [7.188, 3.207, 6.781], [5.518, 9.542, 5.752], [3.525, 2.086, 24.137], [0.024, 0.616, 25.53], [3.537, 4.698, 21.885], [7.02, 2.085, 24.142], [5.27, 4.573, 25.907], [5.275, 7.014, 25.958], [5.249, 8.588, 22.273], [5.276, 9.822, 25.904], [2.021, 0.621, 21.762], [3.447, 3.395, 20.255], [1.989, 5.863, 21.484], [3.523, 9.727, 21.814], [4.798, 4.933, 15.161], [0.064, 5.025, 21.742], [0.021, 4.614, 23.95], [0.019, 7.337, 24.145], [0.03, 9.865, 23.946], [10.23, 1.046, 20.792], [1.777, 9.82, 25.901], [3.539, 10.445, 18.055], [3.522, 4.614, 23.952], [5.503, 2.18, 20.708], [0.022, 2.088, 24.144], [7.153, 5.036, 21.72], [1.806, 8.63, 22.316], [3.523, 7.335, 24.148], [8.77, 4.573, 25.906], [5.2, 5.763, 21.6], [7.027, 7.333, 24.139], [1.541, 2.215, 20.652], [8.846, 7.547, 20.258], [5.192, 9.798, 17.274], [1.777, 1.761, 25.954], [3.525, 0.615, 25.529], [3.386, 3.138, 18.055], [8.769, 7.018, 25.965], [8.792, 3.57, 22.208], [8.795, 9.012, 22.223], [8.834, 6.19, 22.087], [3.529, 9.86, 23.947], [7.023, 5.867, 25.534], [8.771, 3.203, 24.432], [7.433, 6.07, 19.956], [4.815, 1.547, 18.971], [3.511, 9.336, 19.855], [8.726, 2.256, 18.433], [7.022, 0.618, 25.533], [8.772, 8.453, 24.43], [5.053, 0.558, 21.783], [1.77, 4.57, 25.906], [8.777, 9.826, 25.898], [7.329, 1.072, 20.926], [8.756, 2.406, 20.381], [1.772, 8.451, 24.43], [2.153, 9.235, 17.334], [7.182, 8.841, 20.107], [0.054, 3.563, 20.251], [5.27, 1.766, 25.96], [5.272, 3.205, 24.432], [5.276, 8.451, 24.431], [1.766, 7.012, 25.96], [7.023, 9.863, 23.949], [0.018, 5.866, 25.536], [6.863, 9.816, 21.792], [1.745, 3.428, 22.331], [1.773, 3.203, 24.43], [3.52, 5.865, 25.537], [10.28, 6.073, 20.037], [8.771, 1.766, 25.959], [7.024, 4.611, 23.951], [0.228, 9.867, 21.833], [5.184, 3.318, 22.354], [2.273, 4.658, 17.533], [5.229, 3.948, 17.605], [6.769, 5.032, 13.615], [6.577, 1.565, 16.995], [3.482, 1.666, 16.645], [5.037, 6.588, 17.166], [9.146, 4.929, 18.018], [9.011, 0.004, 13.795], [1.08, 9.802, 14.032], [0.572, 5.609, 11.52], [2.043, 1.58, 18.826], [0.015, 8.875, 20.167], [9.103, 7.645, 18.232], [1.746, 7.262, 19.228], [7.254, 2.347, 12.734], [7.167, 8.263, 16.806], [2.818, 6.528, 15.758], [10.248, 10.374, 17.929], [6.976, 3.544, 20.301], [7.181, 5.268, 16.214], [5.535, 8.582, 11.615], [5.354, 4.1, 10.338], [2.981, 1.078, 14.359], [5.255, 7.298, 19.624]]}, "structure_after_r2SCAN": {"cell_angstrom": [10.5, 10.5, 31.0], "elements": "Si O O O O Si Si O O O Si O Si O O Si Si O Si Si O O O O O O O Si O O Si O O O O O O O Si O Si Si O O Si O Si O O O O Si O O O O Si O O O Si O O Si O O Si O O Si Si Si O Hf Hf O O O O O O O O Hf O Hf O O O O O Hf O Hf O Hf O O O O O Hf Hf O O Hf Hf O O O O O Hf Hf O O O O Hf Hf O O O O Hf Hf O O O O Hf Hf O O Hf Hf O Hf Hf O O O Hf O O O Ba Ba O O Ba Ba O Ba O O O Ba O Ba Ba Ba O O Ba O Ba Ba", "tags": "000001011011011100101010101100101100001101100101011011011110000110100100221222121111112221212121122121112212111222111122122112111222222112212211111111111111111111111111", "positions_angstrom": [[2.89, 8.423, 5.61], [7.888, 6.806, 5.958], [8.286, 2.009, 6.937], [9.665, 8.575, 5.462], [4.387, 8.602, 5.035], [8.516, 2.685, 11.797], [6.776, 9.222, 8.492], [3.353, 1.824, 9.732], [7.473, 5.458, 10.181], [8.072, 8.752, 7.628], [9.305, 8.758, 11.005], [0.805, 2.574, 10.36], [1.938, 3.24, 6.677], [6.353, 10.324, 9.528], [8.406, 10.567, 16.13], [6.8, 4.022, 9.765], [1.843, 8.073, 8.151], [3.144, 2.26, 6.198], [4.306, 4.385, 11.558], [1.388, 6.0, 6.152], [2.071, 8.204, 9.723], [4.971, 0.527, 5.445], [8.051, 8.784, 12.012], [1.742, 9.541, 5.253], [5.539, 1.56, 10.799], [8.966, 5.626, 8.147], [4.724, 3.161, 12.638], [5.66, 5.354, 16.67], [0.643, 9.047, 7.61], [0.4, 2.81, 6.373], [10.451, 1.004, 10.104], [2.182, 4.626, 5.914], [3.934, 9.991, 9.959], [7.863, 2.978, 10.35], [7.006, 9.18, 5.2], [5.868, 2.868, 5.889], [1.496, 6.551, 7.684], [10.315, 5.756, 5.855], [2.472, 9.579, 10.553], [6.807, 7.686, 9.248], [8.16, 8.385, 6.034], [5.618, 1.769, 12.378], [5.218, 0.494, 13.236], [10.125, 0.452, 5.982], [8.85, 5.644, 6.523], [1.341, 0.175, 10.512], [0.329, 9.528, 6.072], [2.694, 9.016, 12.081], [4.987, 1.571, 7.949], [9.523, 1.44, 11.527], [9.298, 7.362, 10.075], [9.874, 1.693, 6.954], [9.512, 10.021, 10.045], [1.607, 6.844, 13.313], [2.157, 7.042, 5.175], [0.12, 8.433, 11.926], [1.385, 8.394, 12.977], [4.592, 5.785, 12.259], [2.806, 4.149, 10.853], [5.635, 9.435, 7.365], [4.702, 1.822, 6.356], [6.578, 3.609, 8.251], [3.113, 8.473, 7.227], [8.113, 6.616, 9.263], [9.131, 3.967, 12.524], [1.97, 3.516, 8.262], [2.261, 2.952, 9.769], [10.328, 1.296, 8.439], [8.047, 4.34, 6.059], [4.776, 0.931, 9.492], [7.188, 3.207, 6.781], [5.518, 9.542, 5.752], [3.601, 2.328, 24.285], [0.1, 0.858, 25.678], [3.61, 4.929, 22.031], [7.096, 2.327, 24.29], [5.346, 4.815, 26.055], [5.352, 7.256, 26.106], [5.315, 8.805, 22.425], [5.352, 10.064, 26.051], [2.11, 0.821, 21.875], [3.572, 3.591, 20.422], [2.073, 6.073, 21.542], [3.596, 9.908, 21.962], [4.925, 4.82, 15.308], [0.132, 5.257, 21.873], [0.098, 4.856, 24.098], [0.095, 7.579, 24.293], [0.106, 10.107, 24.094], [10.324, 1.265, 20.947], [1.853, 10.062, 26.049], [3.609, 10.73, 18.318], [3.598, 4.856, 24.099], [5.598, 2.418, 20.864], [0.098, 2.33, 24.292], [7.213, 5.249, 21.889], [1.877, 8.846, 22.467], [3.599, 7.577, 24.295], [8.846, 4.815, 26.053], [5.263, 5.996, 21.726], [7.103, 7.575, 24.286], [1.623, 2.444, 20.823], [8.889, 7.803, 20.425], [5.098, 10.096, 17.18], [1.853, 2.003, 26.101], [3.601, 0.857, 25.676], [3.501, 3.366, 18.206], [8.845, 7.26, 26.113], [8.871, 3.799, 22.36], [8.86, 9.228, 22.341], [8.896, 6.416, 22.232], [3.605, 10.102, 24.094], [7.099, 6.109, 25.682], [8.847, 3.445, 24.58], [7.484, 6.306, 20.114], [4.966, 1.758, 19.1], [3.592, 9.482, 19.979], [8.769, 2.408, 18.604], [7.098, 0.86, 25.68], [8.848, 8.695, 24.578], [5.101, 0.766, 21.864], [1.846, 4.812, 26.054], [8.853, 10.068, 26.046], [7.413, 1.313, 21.152], [8.839, 2.61, 20.557], [1.848, 8.693, 24.577], [2.165, 9.766, 17.39], [7.191, 9.067, 20.238], [0.12, 3.782, 20.396], [5.346, 2.008, 26.108], [5.348, 3.447, 24.58], [5.352, 8.693, 24.579], [1.842, 7.254, 26.107], [7.099, 10.105, 24.097], [0.094, 6.108, 25.683], [6.913, 10.034, 21.937], [1.823, 3.666, 22.473], [1.85, 3.445, 24.578], [3.596, 6.107, 25.685], [10.308, 6.301, 20.164], [8.847, 2.008, 26.107], [7.1, 4.853, 24.098], [0.311, 10.079, 21.976], [5.304, 3.572, 22.498], [2.364, 4.866, 17.672], [5.365, 4.258, 17.857], [6.78, 4.944, 13.674], [6.633, 1.82, 17.079], [3.592, 1.962, 16.804], [5.02, 6.806, 17.06], [9.005, 5.124, 18.262], [9.2, -0.054, 13.877], [1.13, 9.406, 14.184], [0.451, 5.442, 11.398], [2.181, 1.81, 19.014], [0.096, 9.088, 20.308], [9.099, 7.916, 18.386], [1.737, 7.455, 19.214], [7.212, 2.208, 12.757], [7.18, 8.503, 16.923], [2.848, 6.163, 15.55], [10.245, 10.62, 18.1], [7.086, 3.78, 20.433], [7.251, 5.505, 16.282], [5.533, 8.565, 11.624], [5.317, 4.159, 10.321], [3.307, 0.189, 15.055], [5.298, 7.426, 19.695]]}, "run_times": ["melt and quench of 2 cells with the learned potential PET-MAD, 64 runs (168 atoms): 2,013 to 5,289 s each on 4 vCPUs (AMD EPYC, Intel Xeon).", "r²SCAN relaxation, 127 runs (168 atoms): 137 to 1,746 s each on 16 vCPUs (AMD EPYC, Intel Xeon).", "HSE06 single point, 4 runs (168 atoms): 495 to 1,125 s each on 16 vCPUs (AMD EPYC, Intel Xeon).", "r²SCAN relaxation (168 atoms): 643 s on 16 vCPUs (AMD EPYC)."]}